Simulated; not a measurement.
{"formula": "AgTe", "space_group": "C2/m", "property": "plasma frequency and Fermi velocity", "method": {"name": "r²SCAN+rVV10", "program": "The DFT code and BoltzTraP2 26.3.1", "known_error": "In our tests on 28 metals, its plasma frequencies missed the measured ones by 13% in the median and were mostly too high, most of all in the magnets Fe and FeSn, at 1.7 and 2.6 times the measured."}, "notes": ["BoltzTraP2 interpolated the bands from 574 irreducible k-points. The sums over the Fermi surface are at 300 K, without spin–orbit coupling. The plasma frequency is Drude's, unscreened. All electrons are taken to have one mean free path λ, which isn't calculated. Correlations that make electrons heavier are left out."], "values": {"plasma_frequency_eV": 5.32, "rms_fermi_velocity_1e5_m_per_s": 8.15, "resistivity_times_mean_free_path_1e-16_ohm_m2": 17.1, "lowest_plasma_frequency_eV": 1.86, "highest_plasma_frequency_eV": 8.37, "resistivity_times_mean_free_path_along_best_axis_1e-16_ohm_m2": 8.51, "resistivity_times_mean_free_path_along_worst_axis_1e-16_ohm_m2": 64.9}, "structure": {"cell": {"a": 8.87, "b": 3.121, "c": 8.619, "beta": 121.52}, "sites": [["Ag", "4i", 0.1896, 0, 0.0999], ["Te", "4i", 0.02, 0, 0.2974]], "relaxed_in": "r²SCAN+rVV10", "starting_structure": "a calculated one from the Alexandria database"}, "ground_state": {"method": "r²SCAN+rVV10", "program": "dft", "energy_above_hull_meV_per_atom": 30, "magnetic_order": "none"}, "notes_on_the_results": {"notes": ["The plasma frequency is 8.37 eV along b, 3.38 along c and 1.86 normal to the bc plane, with a root mean square of 5.32. On their own k-mesh, these sums have 0.41 states per eV and atom at the Fermi level.", "The resistivity times λ is 8.51 × 10⁻¹⁶ Ω m² along b, 23.4 along c and 64.9 normal to the bc plane, with a harmonic mean of 17.1.", "The remaining notes are on the crystal's structure and ground state.", "Another structure of this formula, a measured one (COD 9003495) in space group Pnma, lies 22 meV per atom below the crystal."]}, "run_times": {"this_property": ["r²SCAN+rVV10 single point with band energies, 3 runs (4 atoms, 525 k-points): from 8 s (bands at 224 k-points) to 18 s (bands at 320 k-points) on 16 vCPUs (Intel Xeon), summing to 36 s.", "BoltzTraP2, band interpolation and Boltzmann transport, 2 runs (4 atoms, 3 bands): 8 s (224 irreducible k-points) and 9 s (574 irreducible k-points) on 4 vCPUs (AMD EPYC).", "Together these used 11 vCPU-minutes."]}}